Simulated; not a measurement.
{"material": "amorphous Be₀.₇Hf₀.₃O₁.₃ on GaN", "family": "amorphous insulators on GaN and silicon carbide", "design": {"channel": "GaN", "host": "Be", "guest": "Hf", "share": 0.3, "nitrogen": 0}, "what": "one cell of amorphous Be₀.₇Hf₀.₃O₁.₃", "formula": "Be38Hf16O70", "method": "Quenched from the melt with the learned potential PET-MAD, which also gave the vibrations, and relaxed with its cell in r²SCAN (our DFT code). The gap with vibrations is from one snapshot, so its difference from the gap at rest is noisy. A gap is at Γ. It passes over one filled level for every 20 anions, and up to as many empty ones that are spread over fewer than ten atoms. The optical permittivity is from r²SCAN in VASP.", "check_against_measurements": {"summary": "Barriers for holes were compared with 18 photoemission values from three groups, mostly of simple oxides on GaN. A change of insulator within one group's values was 0.63 eV off, against 1.03 eV for predicting no change, but among the metal oxides alone it was hardly better than predicting no change. Barriers for electrons failed the same check (1.6 eV off, no better than no change), and oxynitrides, the interface's own dipole and the other properties are unchecked.", "properties": {"barrier for holes": {"bar": "missed, with an error in a change of 0.63 eV, where 0.5 was allowed and predicting no change gives 1.03", "least_change_taken_as_resolved": "0.65 eV"}}, "failed": {"barrier for electrons": "an error in a change of 1.63 eV, against a bar of 0.50 and 1.60 for predicting no change"}}, "known_limit": "Against 12 measured cases on GaN and SiC, ten of this method's conduction edges were within about 0.8 eV, as often high as low. MgO's was about 3 eV too low, and that of an oxide of Al and Ti 1.5 eV too high. So a change in the barrier for electrons between insulators was no better than predicting none.", "caveats": ["By our own rule, a cell is partly crystallised if its cations' strongest Bragg peak is over half a perfect crystal's. Glassy ones have 0.15 to 0.4 of it, and some lie between.", "The hybrid's gaps of these glasses can miss those of real films by about 2 eV either way. Silica's is 9.9 eV against a measured 8.9 (Afanas'ev and Stesmans, 2000), and MgO's barriers on GaN are 2.3 eV for holes and 0.1 for electrons, against a measured 1.2 and 2.8 (Supardan and colleagues, 2019)."], "quench_ps": 15.3, "partly_crystallised": false, "density_g_cm3": 5.397, "optical_permittivity_zz": 3.199, "gap_ev": {"r2scan": 5.069, "hse06": 6.197, "dielectric_dependent_pbe0": 7.565, "dielectric_dependent_pbe0_with_vibrations": 7.276}, "cations": {"Be": {"anions_around": 3.553, "median_bond_angstrom": 1.598}, "Hf": {"anions_around": 6.062, "median_bond_angstrom": 2.093}}, "largest_force_left_ev_angstrom": 0.04, "structure_from_learned_potential": {"lattice_angstrom": [[11.018, 0.0, 0.0], [0.0, 11.018, 0.0], [0.0, 0.0, 11.018]], "sites_fractional": [["Hf", 0.6049, 0.68, 0.5001], ["O", 0.2487, 0.9585, 0.4834], ["Hf", 0.8556, 0.9306, 0.833], ["O", 0.4567, 0.3847, 0.0528], ["Be", 0.1197, 0.0124, 0.9902], ["O", 0.2429, 0.6084, 0.3337], ["O", 0.0067, 0.9337, 0.9366], ["Be", 0.6895, 0.9731, 0.1056], ["Be", 0.9349, 0.2187, 0.3481], ["O", 0.9866, 0.5594, 0.8275], ["O", 0.7191, 0.0656, 0.4439], ["O", 0.6822, 0.8384, 0.5584], ["Be", 0.5659, 0.115, 0.4351], ["Be", 0.6045, 0.2357, 0.6368], ["O", 0.3181, 0.5875, 0.0514], ["Be", 0.0179, 0.7538, 0.3889], ["O", 0.4249, 0.7654, 0.8325], ["Hf", 0.5118, 0.7612, 0.2246], ["O", 0.3737, 0.8207, 0.3338], ["Be", 0.8633, 0.2209, 0.7621], ["O", 0.5298, 0.5911, 0.1554], ["O", 0.3578, 0.9713, 0.7063], ["O", 0.6303, 0.7327, 0.9605], ["Be", 0.0952, 0.1835, 0.1583], ["O", 0.7407, 0.5524, 0.8329], ["O", 0.1104, 0.4416, 0.3925], ["Be", 0.356, 0.5303, 0.4145], ["Hf", 0.5948, 0.2823, 0.1238], ["O", 0.5809, 0.1476, 0.2861], ["O", 0.4063, 0.06, 0.1347], ["O", 0.1363, 0.0534, 0.6723], ["Be", 0.2496, 0.7511, 0.3268], ["Be", 0.3562, 0.9674, 0.8447], ["O", 0.6388, 0.1003, 0.0814], ["O", 0.8948, 0.3169, 0.4391], ["O", 0.7583, 0.3303, 0.0944], ["Be", 0.2334, 0.2158, 0.9736], ["Be", 0.7195, 0.1326, 0.3227], ["O", 0.5639, 0.577, 0.6527], ["O", 0.131, 0.4143, 0.712], ["Be", 0.15, 0.5142, 0.2736], ["O", 0.4809, 0.9685, 0.9223], ["Hf", 0.2896, 0.743, 0.9615], ["Hf", 0.1318, 0.219, 0.753], ["O", 0.2598, 0.9401, 0.9495], ["Hf", 0.1318, 0.0075, 0.338], ["Be", 0.5365, 0.0485, 0.1896], ["O", 0.1048, 0.7186, 0.974], ["Be", 0.9927, 0.4436, 0.7418], ["O", 0.5003, 0.542, 0.8959], ["Be", 0.3046, 0.1372, 0.185], ["O", 0.2301, 0.2318, 0.1134], ["Be", 0.7978, 0.7281, 0.2832], ["Be", 0.2152, 0.4969, 0.057], ["O", 0.2831, 0.128, 0.3261], ["O", 0.5649, 0.3539, 0.7138], ["O", 0.8353, 0.1676, 0.2606], ["O", 0.1255, 0.8181, 0.324], ["O", 0.9059, 0.4423, 0.6287], ["Be", 0.3878, 0.9558, 0.0414], ["Be", 0.8847, 0.295, 0.5813], ["O", 0.9558, 0.3221, 0.835], ["O", 0.9834, 0.2577, 0.1015], ["O", 0.9673, 0.1923, 0.651], ["O", 0.3088, 0.2437, 0.8562], ["Be", 0.1638, 0.5712, 0.4626], ["Hf", 0.6321, 0.0789, 0.8863], ["O", 0.883, 0.5397, 0.0291], ["O", 0.8712, 0.7517, 0.9089], ["O", 0.3429, 0.4511, 0.7414], ["Hf", 0.2205, 0.2836, 0.4059], ["Hf", 0.9971, 0.4051, 0.0006], ["O", 0.5832, 0.2453, 0.9262], ["Be", 0.2485, 0.9921, 0.6191], ["Be", 0.539, 0.5159, 0.2729], ["Be", 0.5565, 0.8285, 0.8843], ["O", 0.9055, 0.948, 0.6566], ["O", 0.8662, 0.5757, 0.2838], ["O", 0.3681, 0.3843, 0.3845], ["O", 0.6628, 0.7295, 0.3323], ["Hf", 0.9124, 0.5027, 0.4425], ["O", 0.4531, 0.7652, 0.5847], ["O", 0.6014, 0.9179, 0.1968], ["Be", 0.6253, 0.6075, 0.8996], ["Be", 0.3747, 0.9286, 0.4286], ["O", 0.0708, 0.1991, 0.3145], ["Be", 0.8538, 0.6049, 0.1463], ["Be", 0.5072, 0.3285, 0.3959], ["O", 0.5776, 0.3847, 0.2847], ["O", 0.3972, 0.8174, 0.0882], ["O", 0.0384, 0.6415, 0.473], ["Hf", 0.5318, 0.9378, 0.6407], ["O", 0.5789, 0.1072, 0.7043], ["O", 0.484, 0.5902, 0.3854], ["O", 0.5538, 0.2435, 0.4982], ["O", 0.2807, 0.5429, 0.5473], ["O", 0.1154, 0.0335, 0.1504], ["O", 0.8866, 0.8058, 0.3741], ["O", 0.6515, 0.8996, 0.7881], ["O", 0.1728, 0.4337, 0.9394], ["Be", 0.8653, 0.6029, 0.8942], ["Be", 0.8519, 0.2444, 0.1448], ["Be", 0.9941, 0.7992, 0.9693], ["O", 0.4893, 0.998, 0.4728], ["Be", 0.0074, 0.0552, 0.6077], ["O", 0.8112, 0.1084, 0.8382], ["O", 0.2353, 0.2746, 0.581], ["O", 0.1124, 0.4841, 0.1478], ["O", 0.2248, 0.6328, 0.8037], ["O", 0.7441, 0.5532, 0.5131], ["O", 0.7616, 0.2758, 0.66], ["O", 0.7528, 0.9298, 0.9948], ["Be", 0.0944, 0.6381, 0.8581], ["Be", 0.216, 0.4792, 0.8101], ["O", 0.1233, 0.1426, 0.92], ["Hf", 0.8258, 0.931, 0.4906], ["Be", 0.4544, 0.5308, 0.0465], ["Hf", 0.4564, 0.3573, 0.8616], ["Be", 0.7566, 0.7802, 0.0121], ["Be", 0.2535, 0.4166, 0.6291], ["Hf", 0.3994, 0.6311, 0.7062], ["Hf", 0.7122, 0.4607, 0.6795], ["O", 0.8066, 0.7365, 0.1395], ["O", 0.9934, 0.0243, 0.4601]]}, "structure_after_r2scan": {"lattice_angstrom": [[10.877, -0.131, -0.157], [-0.131, 11.079, 0.0], [-0.157, 0.0, 11.03]], "sites_fractional": [["Hf", 0.6053, 0.6801, 0.5039], ["O", 0.2489, 0.9494, 0.4844], ["Hf", 0.8468, 0.9316, 0.828], ["O", 0.4731, 0.3901, 0.0524], ["Be", 0.1365, 0.0015, 0.9338], ["O", 0.2388, 0.6081, 0.3347], ["O", 0.0137, 0.9307, 0.9157], ["Be", 0.6928, 0.981, 0.1049], ["Be", 0.9407, 0.1911, 0.3686], ["O", 0.9771, 0.5697, 0.8166], ["O", 0.7129, 0.0678, 0.4474], ["O", 0.6832, 0.8407, 0.562], ["Be", 0.5627, 0.12, 0.4316], ["Be", 0.6026, 0.2385, 0.6337], ["O", 0.3119, 0.5743, 0.0563], ["Be", 0.0172, 0.7493, 0.3927], ["O", 0.416, 0.7767, 0.8314], ["Hf", 0.5143, 0.7675, 0.2262], ["O", 0.3727, 0.8207, 0.3311], ["Be", 0.8585, 0.2261, 0.7657], ["O", 0.5313, 0.5981, 0.1571], ["O", 0.3604, 0.9661, 0.7025], ["O", 0.6298, 0.7396, 0.9612], ["Be", 0.1028, 0.1786, 0.1597], ["O", 0.7324, 0.5549, 0.8364], ["O", 0.1088, 0.439, 0.3967], ["Be", 0.3553, 0.5335, 0.4117], ["Hf", 0.6101, 0.2889, 0.1259], ["O", 0.5823, 0.1541, 0.2825], ["O", 0.4015, 0.0521, 0.1338], ["O", 0.1401, 0.0573, 0.6601], ["Be", 0.2457, 0.7503, 0.3263], ["Be", 0.3676, 0.9272, 0.8358], ["O", 0.6383, 0.1069, 0.0792], ["O", 0.8941, 0.3058, 0.4407], ["O", 0.7845, 0.3287, 0.106], ["Be", 0.236, 0.2187, 0.9757], ["Be", 0.7195, 0.1284, 0.324], ["O", 0.5638, 0.5809, 0.6576], ["O", 0.1243, 0.41, 0.7137], ["Be", 0.1439, 0.5096, 0.2768], ["O", 0.4879, 0.966, 0.925], ["Hf", 0.288, 0.7297, 0.9661], ["Hf", 0.1492, 0.2193, 0.7428], ["O", 0.2621, 0.9284, 0.9358], ["Hf", 0.1313, 0.008, 0.3467], ["Be", 0.5352, 0.0534, 0.1852], ["O", 0.1026, 0.718, 0.9732], ["Be", 0.9847, 0.4452, 0.7463], ["O", 0.4909, 0.5546, 0.8957], ["Be", 0.2869, 0.1128, 0.1837], ["O", 0.2351, 0.23, 0.1147], ["Be", 0.7998, 0.7292, 0.2869], ["Be", 0.2049, 0.4821, 0.0601], ["O", 0.2896, 0.1261, 0.3366], ["O", 0.5617, 0.3566, 0.7094], ["O", 0.8404, 0.1468, 0.2645], ["O", 0.1224, 0.8165, 0.3273], ["O", 0.9035, 0.4407, 0.6253], ["Be", 0.3875, 0.9527, 0.0364], ["Be", 0.8815, 0.2944, 0.5828], ["O", 0.9251, 0.3384, 0.841], ["O", 0.9876, 0.2322, 0.0935], ["O", 0.9691, 0.1985, 0.6621], ["O", 0.317, 0.2506, 0.8621], ["Be", 0.1615, 0.5684, 0.4633], ["Hf", 0.6304, 0.0894, 0.8844], ["O", 0.8814, 0.5457, 0.0302], ["O", 0.8661, 0.7554, 0.9102], ["O", 0.3388, 0.4522, 0.7458], ["Hf", 0.2273, 0.2824, 0.4034], ["Hf", 0.974, 0.3931, 0.011], ["O", 0.6007, 0.259, 0.9249], ["Be", 0.2504, 0.9881, 0.6168], ["Be", 0.5422, 0.5218, 0.2734], ["Be", 0.5586, 0.8365, 0.8876], ["O", 0.9045, 0.9555, 0.6538], ["O", 0.8636, 0.5799, 0.2862], ["O", 0.3713, 0.3911, 0.3782], ["O", 0.6653, 0.7355, 0.3378], ["Hf", 0.9092, 0.4934, 0.4409], ["O", 0.4526, 0.7648, 0.5854], ["O", 0.6058, 0.9252, 0.1972], ["Be", 0.6219, 0.6155, 0.9002], ["Be", 0.3734, 0.9275, 0.4243], ["O", 0.075, 0.1999, 0.3148], ["Be", 0.8535, 0.6105, 0.1471], ["Be", 0.5103, 0.3344, 0.3916], ["O", 0.5856, 0.3921, 0.2845], ["O", 0.3977, 0.8146, 0.0863], ["O", 0.0366, 0.6363, 0.4748], ["Hf", 0.5329, 0.9402, 0.6353], ["O", 0.574, 0.1111, 0.7036], ["O", 0.484, 0.5942, 0.3838], ["O", 0.5499, 0.2467, 0.494], ["O", 0.2821, 0.5442, 0.549], ["O", 0.1449, 0.0337, 0.1701], ["O", 0.8898, 0.8095, 0.3806], ["O", 0.6516, 0.9026, 0.7873], ["O", 0.1553, 0.4239, 0.9415], ["Be", 0.8621, 0.6058, 0.895], ["Be", 0.8642, 0.224, 0.1528], ["Be", 0.9952, 0.8012, 0.9599], ["O", 0.4882, 0.0003, 0.4688], ["Be", 0.0016, 0.0652, 0.6091], ["O", 0.8103, 0.1092, 0.8375], ["O", 0.2423, 0.2812, 0.5809], ["O", 0.1041, 0.4718, 0.1528], ["O", 0.2218, 0.6262, 0.8081], ["O", 0.7394, 0.5503, 0.5125], ["O", 0.7567, 0.2745, 0.6576], ["O", 0.7602, 0.936, 0.9992], ["Be", 0.0894, 0.6385, 0.8559], ["Be", 0.209, 0.474, 0.8167], ["O", 0.1328, 0.1383, 0.9066], ["Hf", 0.8222, 0.9342, 0.4883], ["Be", 0.4533, 0.532, 0.0516], ["Hf", 0.4637, 0.3651, 0.8619], ["Be", 0.7597, 0.787, 0.0162], ["Be", 0.2507, 0.4218, 0.6304], ["Hf", 0.3975, 0.6318, 0.7075], ["Hf", 0.7126, 0.462, 0.6806], ["O", 0.8075, 0.741, 0.1438], ["O", 0.9808, 0.0517, 0.4578]]}, "run_times": ["r²SCAN and HSE06 on the channel's crystal in our DFT code (4 atoms): 11 s on 16 vCPUs (Intel Xeon).", "melt, quench and vibrations of the glass with PET-MAD, 6 runs (124 atoms): 1,548 to 3,564 s each on 4 vCPUs (AMD EPYC, Intel Xeon).", "r²SCAN relaxation of the glass in our DFT code, 6 runs (124 atoms): 141 to 421 s each on 16 vCPUs (AMD EPYC, Intel Xeon).", "levels of the glass in our DFT code, once with HSE06 and twice with dielectric-dependent PBE0, 6 runs (124 atoms): 295 to 444 s each on 16 vCPUs (AMD EPYC).", "melt and quench of the insulator on the channel with PET-MAD, 10 runs (308 atoms): 1,004 to 3,912 s each on 16 vCPUs (AMD EPYC, Intel Xeon).", "r²SCAN relaxation of the stack in our DFT code, 10 runs (398 atoms): 371 to 1,036 s each on 16 vCPUs (AMD EPYC, Intel Xeon)."]}